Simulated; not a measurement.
{"fragment": "CH2", "formula": "CH2", "face": "RhAl(110)", "about": "Part of a network of reactions for the thermal atomic layer deposition of RhAl on itself. The slab was cut from the crystal at rev-vdW-DF2's lattice (a = 2.990 Å), and is 6.4 Å thick, with its lowest 50% of atoms held and Al and Rh outermost. In rev-vdW-DF2 it had the lowest surface energy of 8 endings of 5 low-index faces that aren't polar, each in its smallest cell, at chemical potentials midway between those of the film's equilibria with its two neighbouring solids. In rev-vdW-DF2's tests of this slab with Cl, CO and an adatom, a finer k-mesh than the energies' moved an energy of adsorption by up to 0.04 eV (2.3%), a wider cell (where the site was the same) by 0.009 eV (0.5%), and more held layers by 0.06 eV (3.7%), where the percentages are of those energies' mean size.", "method": "Plane-wave PAW DFT. rev-vdW-DF2 made the structures and vibrations, from starts that learned potentials proposed, and r²SCAN+rVV10, optB88-vdW and RPBE are single points on those structures. optB88-vdW is close kin to rev-vdW-DF2, so their agreement shows little, and RPBE has no dispersion, so it binds large fragments too weakly. A star marks what is adsorbed. Each fragment is alone in its cell on a clean face, where a film that grows is crowded and rough. Energies are electronic, with no zero-point energy unless they say so. The slab is Al32Rh32, with its lowest 32 atoms held, in a cell of 1.01 nm² by 22.5 Å, with a dipole correction. Its k-mesh is 2×2 shifted for structures and 3×3 for energies, which are extrapolated from a Gaussian smearing of 0.2 eV. Each energy had a search for lower electronic states. rev-vdW-DF2's also tested for a magnet, and the other methods have spin only where it found one. Free molecules and solids were relaxed in rev-vdW-DF2 too, in cells and meshes of their own, and each method has one cutoff for them and the slab. Atoms count as bonded within 1.22 times the sum of their covalent radii plus 0.1 Å, and hollows of different stacking aren't told apart. Wavenumbers are with the slab held still, so by the reduced mass the stretch of a bond to one of its atoms is too low, by up to about half where that atom is much the lighter.", "search": "The learned potential PET-MAD relaxed 32 starts, which were made by docking it at random sites. It then tried 16 changes to the lowest. Another learned potential relaxed 96 more starts. DFT relaxed 4 of the proposed structures.", "known_errors": ["Against 9 binding energies of H, O and small molecules on Ru, Rh and Ir, derived from measurements, the mean absolute error was 0.33 eV (29% of the mean size) in rev-vdW-DF2, 0.49 (43%) in r²SCAN+rVV10, 0.33 (29%) in optB88-vdW and 0.29 (25%) in RPBE. In rev-vdW-DF2, all of them were too strong. RPBE's error is mostly that of NH₃ and two alkanes, which it binds too weakly or not at all. In rev-vdW-DF2, 7 differences between them of over 0.2 eV (0.61 on average) were 25% off, and 100% had the right sign. So rev-vdW-DF2 missed our pass mark (0.2 eV and 25%, with differences under 50% off and 85% right in sign). Trends between faces are barely tested. No measured case had a halogen, a precursor or a large ligand, or was on Mo or a compound.", "A random 75 early fragments were searched again, about three times as hard and from another seed. In rev-vdW-DF2 that found a state over 0.1 eV lower (3% of a mean formation energy) in 6 of them, by at most 0.8 eV. The larger ones among them had had about 50 to 65 starts on PET-MAD, where later ones have 112."], "formation_energy_eV": {"reaction": "CH4(g) → CH2* + H2(g)", "rev-vdW-DF2": 1.28, "r²SCAN+rVV10": 1.34, "optB88-vdW": 1.34, "RPBE": 1.72, "range": "0.44 eV, 31% of their mean size (0.06 eV without RPBE)", "signs": "agree"}, "in_rev-vdW-DF2": {"bonded": "C to 1 Al and 2 Rh", "bonds_to_the_slab_Å": {"C1–Al(s)": [2.13], "C1–Rh(s)": [2.16, 2.16]}, "own_bonds_Å": {"C1–H2": 1.12, "C1–H3": 1.1}, "bader_charge_e": -0.62, "bader_charges_e": {"C1": -0.66, "H2": -0.03, "H3": 0.07}, "work_function_eV": {"clean": 5.05, "with_it": 4.88}, "d_band_centre_of_the_bonded_atoms_when_clean_eV": -1.61, "largest_move_of_a_slab_atom_Å": 0.14, "wavenumbers_cm-1": "259 265 468 474 591 758 1398 2713 3029", "poses_and_their_eV_above_it_on_the_structures_mesh": [["C to 1 Al and 2 Rh", 0.0], ["C to 2 Al and 1 Rh", 0.28]], "structure_Å": "C1 0.00 0.00 1.40; H2 0.81 -0.57 1.94; H3 -0.58 0.41 2.24; Al(s) 1.29 -0.91 -0.03; Rh(s) 0.27 1.53 -0.09; Rh(s) -1.35 -0.77 -0.09"}, "run_times": ["a search for a fragment's poses with the learned potential PET-MAD (67 atoms): 91 s on 16 vCPUs (AMD EPYC).", "relaxations with a learned potential, and not DFT (67 atoms): 10 s on one shared H100.", "rev-vdW-DF2 relaxation of a slab, 5 runs (64 to 67 atoms): 21 to 108 s each on 16 vCPUs (AMD EPYC).", "rev-vdW-DF2 single point on a slab, with a search for lower electronic states, 3 runs (64 to 67 atoms): 12 to 193 s each on 16 vCPUs (AMD EPYC).", "r²SCAN+rVV10 single point on a slab, with a search for lower electronic states, 2 runs (64 to 67 atoms): 55 to 121 s each on 16 vCPUs (AMD EPYC).", "optB88-vdW single point on a slab, with a search for lower electronic states, 2 runs (64 to 67 atoms): 19 to 27 s each on 16 vCPUs (AMD EPYC).", "RPBE single point on a slab, with a search for lower electronic states, 2 runs (64 to 67 atoms): 16 to 31 s each on 16 vCPUs (AMD EPYC).", "rev-vdW-DF2 force constants of an adsorbate by finite differences in the DFT code (67 atoms): 525 s on 16 vCPUs (Intel Xeon)."]}